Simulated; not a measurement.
{"series": "Ions by the loss of Cl from HfClX3, in the gas", "what_changes": "the ligand X", "about": "These values are gathered from the members' own records, and the series may have further members that aren't given here. A pair of members is compared in the methods that have both. The methods disagree on it if two put it in opposite orders, each by more than any stated margin, and it's otherwise too close to tell if one is within that margin. Signs are counted likewise. A percentage is null where the mean size is within the margin. Agreement between methods doesn't show that they're right.", "quantities": [{"quantity": "the threshold at 0 K of dissociative attachment, with the electron on what is lost, in eV", "methods_and_checks": ["A threshold is the least energy that an electron has to bring for the parts at rest, with no barrier or resonance calculated, and a negative one means that the step gives out energy. Single points in PySCF, in a triple-zeta basis with diffuse functions (quadruple zeta for CCSD(T)), on ωB97X-D3(BJ) structures, with a shared spin–orbit shift and, unless the value is vertical, zero-point energy. A member may never have been made. Each ion has the lowest form that any start reached. Other isomers weren't searched for, and may lie lower. Thresholds of attachment aren't checked against measurements."], "members": [{"member": "e⁻ + HfH3Cl → HfH3 + Cl⁻ (X = H)", "ωB97M-V": 2.03, "PBE0-D3(BJ)": 2.02, "r²SCAN-D4": 2.04, "B2GP-PLYP-D3(BJ)": 2.13, "CCSD(T)": 2.08}, {"member": "e⁻ + HfF3Cl → HfF3 + Cl⁻ (X = F)", "ωB97M-V": 1.75, "PBE0-D3(BJ)": 1.71, "r²SCAN-D4": 1.74, "B2GP-PLYP-D3(BJ)": 1.79, "CCSD(T)": 1.76}, {"member": "e⁻ + HfClBr3 → HfBr3 + Cl⁻ (X = Br)", "ωB97M-V": 1.62, "PBE0-D3(BJ)": 1.66, "r²SCAN-D4": 1.66, "B2GP-PLYP-D3(BJ)": 1.75, "CCSD(T)": 1.67}, {"member": "e⁻ + HfCl(NH2)3 → Hf(NH2)3 + Cl⁻ (X = NH2, amido)", "ωB97M-V": 1.97, "PBE0-D3(BJ)": 1.91, "r²SCAN-D4": 1.9, "B2GP-PLYP-D3(BJ)": 2.03, "CCSD(T)": 1.95}, {"member": "e⁻ + HfCl(NMe2)3 → Hf(NMe2)3 + Cl⁻ (X = NMe2, dimethylamido)", "ωB97M-V": 2.15, "PBE0-D3(BJ)": 2.08, "r²SCAN-D4": 2.07, "B2GP-PLYP-D3(BJ)": 2.21}, {"member": "e⁻ + HfCl(OH)3 → Hf(OH)3 + Cl⁻ (X = OH, hydroxo)", "ωB97M-V": 1.83, "PBE0-D3(BJ)": 1.78, "r²SCAN-D4": 1.79, "B2GP-PLYP-D3(BJ)": 1.87, "CCSD(T)": 1.82}, {"member": "e⁻ + HfCl(OMe)3 → Hf(OMe)3 + Cl⁻ (X = OMe, methoxo)", "ωB97M-V": 1.86, "PBE0-D3(BJ)": 1.82, "r²SCAN-D4": 1.81, "B2GP-PLYP-D3(BJ)": 1.93}], "agreement": {"margin": 0.05, "all methods": {"on_each_member's_sign": {"agree": 7, "disagree": 0}, "on_each_pair's_order": {"agree": 17, "disagree": 0, "too_close_to_tell": 4}}, "PBE0-D3(BJ) against ωB97M-V": {"on_each_member's_sign": {"agree": 7, "disagree": 0}, "on_each_pair's_order": {"agree": 19, "disagree": 0, "too_close_to_tell": 2}, "mean_difference": -0.0329, "mean_absolute_difference_as_percent_of_the_mean_size": 2.3, "mean_absolute_difference_in_changes_between_members_as_percent_of_their_mean_size": 19.2}, "r²SCAN-D4 against ωB97M-V": {"on_each_member's_sign": {"agree": 7, "disagree": 0}, "on_each_pair's_order": {"agree": 18, "disagree": 0, "too_close_to_tell": 3}, "mean_difference": -0.0286, "mean_absolute_difference_as_percent_of_the_mean_size": 2.3, "mean_absolute_difference_in_changes_between_members_as_percent_of_their_mean_size": 24.5}, "B2GP-PLYP-D3(BJ) against ωB97M-V": {"on_each_member's_sign": {"agree": 7, "disagree": 0}, "on_each_pair's_order": {"agree": 19, "disagree": 0, "too_close_to_tell": 2}, "mean_difference": 0.0714, "mean_absolute_difference_as_percent_of_the_mean_size": 3.8, "mean_absolute_difference_in_changes_between_members_as_percent_of_their_mean_size": 17.5}, "CCSD(T) against ωB97M-V": {"on_each_member's_sign": {"agree": 5, "disagree": 0}, "on_each_pair's_order": {"agree": 10, "disagree": 0}, "mean_difference": 0.016, "mean_absolute_difference_as_percent_of_the_mean_size": 1.5, "mean_absolute_difference_in_changes_between_members_as_percent_of_their_mean_size": 19.2}}}, {"quantity": "the threshold at 0 K of dissociative ionisation, in eV", "methods_and_checks": ["A threshold is the least energy that an electron has to bring for the parts at rest, with no barrier or resonance calculated, and a negative one means that the step gives out energy. Single points in PySCF, in a triple-zeta basis with diffuse functions (quadruple zeta for CCSD(T)), on ωB97X-D3(BJ) structures, with a shared spin–orbit shift and, unless the value is vertical, zero-point energy. A member may never have been made. Each ion has the lowest form that any start reached. Other isomers weren't searched for, and may lie lower. The check that follows covers only the members that are marked as within it. On 16 measured thresholds of dissociative ionisation (of halomethanes, three hydrides and three carbonyls), ωB97M-V is off by a mean of 0.25 eV (2.1%), which passes the limit of 3% that was set beforehand, as do its trends."], "members": [{"member": "e⁻ + HfH3Cl → HfH3⁺ + Cl + 2 e⁻ (X = H)", "ωB97M-V": 12.92, "PBE0-D3(BJ)": 12.89, "r²SCAN-D4": 13.06, "B2GP-PLYP-D3(BJ)": 12.95, "CCSD(T)": 12.91}, {"member": "e⁻ + HfF3Cl → HfF3⁺ + Cl + 2 e⁻ (X = F)", "ωB97M-V": 13.33, "PBE0-D3(BJ)": 13.28, "r²SCAN-D4": 13.36, "B2GP-PLYP-D3(BJ)": 13.35, "CCSD(T)": 13.32}, {"member": "e⁻ + HfClBr3 → HfBr3⁺ + Cl + 2 e⁻ (X = Br)", "ωB97M-V": 12.82, "PBE0-D3(BJ)": 12.72, "r²SCAN-D4": 12.81, "B2GP-PLYP-D3(BJ)": 12.77, "CCSD(T)": 12.79}, {"member": "e⁻ + HfCl(NH2)3 → Hf(NH2)3⁺ + Cl + 2 e⁻ (X = NH2, amido)", "ωB97M-V": 11.32, "PBE0-D3(BJ)": 11.22, "r²SCAN-D4": 11.3, "B2GP-PLYP-D3(BJ)": 11.32, "CCSD(T)": 11.33}, {"member": "e⁻ + HfCl(NMe2)3 → Hf(NMe2)3⁺ + Cl + 2 e⁻ (X = NMe2, dimethylamido)", "ωB97M-V": 10.97, "PBE0-D3(BJ)": 10.84, "r²SCAN-D4": 10.89, "B2GP-PLYP-D3(BJ)": 10.89}, {"member": "e⁻ + HfCl(OH)3 → Hf(OH)3⁺ + Cl + 2 e⁻ (X = OH, hydroxo)", "ωB97M-V": 11.79, "PBE0-D3(BJ)": 11.72, "r²SCAN-D4": 11.82, "B2GP-PLYP-D3(BJ)": 11.8, "CCSD(T)": 11.79}, {"member": "e⁻ + HfCl(OMe)3 → Hf(OMe)3⁺ + Cl + 2 e⁻ (X = OMe, methoxo)", "ωB97M-V": 11.38, "PBE0-D3(BJ)": 11.31, "r²SCAN-D4": 11.37, "B2GP-PLYP-D3(BJ)": 11.34}], "agreement": {"margin": 0.05, "all methods": {"on_each_member's_sign": {"agree": 7, "disagree": 0}, "on_each_pair's_order": {"agree": 20, "disagree": 0, "too_close_to_tell": 1}}, "PBE0-D3(BJ) against ωB97M-V": {"on_each_member's_sign": {"agree": 7, "disagree": 0}, "on_each_pair's_order": {"agree": 21, "disagree": 0}, "mean_difference": -0.0786, "mean_absolute_difference_as_percent_of_the_mean_size": 0.7, "mean_absolute_difference_in_changes_between_members_as_percent_of_their_mean_size": 3.7}, "r²SCAN-D4 against ωB97M-V": {"on_each_member's_sign": {"agree": 7, "disagree": 0}, "on_each_pair's_order": {"agree": 21, "disagree": 0}, "mean_difference": 0.0114, "mean_absolute_difference_as_percent_of_the_mean_size": 0.4, "mean_absolute_difference_in_changes_between_members_as_percent_of_their_mean_size": 6.8}, "B2GP-PLYP-D3(BJ) against ωB97M-V": {"on_each_member's_sign": {"agree": 7, "disagree": 0}, "on_each_pair's_order": {"agree": 20, "disagree": 0, "too_close_to_tell": 1}, "mean_difference": -0.0157, "mean_absolute_difference_as_percent_of_the_mean_size": 0.3, "mean_absolute_difference_in_changes_between_members_as_percent_of_their_mean_size": 4.4}, "CCSD(T) against ωB97M-V": {"on_each_member's_sign": {"agree": 5, "disagree": 0}, "on_each_pair's_order": {"agree": 10, "disagree": 0}, "mean_difference": -0.008, "mean_absolute_difference_as_percent_of_the_mean_size": 0.1, "mean_absolute_difference_in_changes_between_members_as_percent_of_their_mean_size": 1.7}}}, {"quantity": "the threshold at 0 K of dissociative attachment, with the electron on what remains, in eV", "methods_and_checks": ["A threshold is the least energy that an electron has to bring for the parts at rest, with no barrier or resonance calculated, and a negative one means that the step gives out energy. Single points in PySCF, in a triple-zeta basis with diffuse functions (quadruple zeta for CCSD(T)), on ωB97X-D3(BJ) structures, with a shared spin–orbit shift and, unless the value is vertical, zero-point energy. A member may never have been made. Each ion has the lowest form that any start reached. Other isomers weren't searched for, and may lie lower. Thresholds of attachment aren't checked against measurements."], "members": [{"member": "e⁻ + HfH3Cl → HfH3⁻ + Cl (X = H)", "note": "The triplet of HfH3⁻ lies too close to its singlet to be sure of its spin. In the reference determinant of CCSD(T), HfH3⁻ is a mixture of spins (⟨S²⟩ is 0.38, against 0.00 for a pure singlet), which makes CCSD(T) less sure.", "ωB97M-V": 5.18, "PBE0-D3(BJ)": 5.03, "r²SCAN-D4": 5.0, "B2GP-PLYP-D3(BJ)": 5.14, "CCSD(T)": 4.97}, {"member": "e⁻ + HfF3Cl → HfF3⁻ + Cl (X = F)", "ωB97M-V": 4.09, "PBE0-D3(BJ)": 4.11, "r²SCAN-D4": 4.29, "B2GP-PLYP-D3(BJ)": 4.07, "CCSD(T)": 3.96}, {"member": "e⁻ + HfClBr3 → HfBr3⁻ + Cl (X = Br)", "ωB97M-V": 3.82, "PBE0-D3(BJ)": 3.94, "r²SCAN-D4": 4.03, "B2GP-PLYP-D3(BJ)": 3.9, "CCSD(T)": 3.69}, {"member": "e⁻ + HfCl(NH2)3 → Hf(NH2)3⁻ + Cl (X = NH2, amido)", "ωB97M-V": 5.35, "PBE0-D3(BJ)": 5.27, "r²SCAN-D4": 5.39, "B2GP-PLYP-D3(BJ)": 5.23, "CCSD(T)": 5.05}, {"member": "e⁻ + HfCl(NMe2)3 → Hf(NMe2)3⁻ + Cl (X = NMe2, dimethylamido)", "ωB97M-V": 5.62, "PBE0-D3(BJ)": 5.5, "r²SCAN-D4": 5.56, "B2GP-PLYP-D3(BJ)": 5.51}, {"member": "e⁻ + HfCl(OH)3 → Hf(OH)3⁻ + Cl (X = OH, hydroxo)", "ωB97M-V": 4.97, "PBE0-D3(BJ)": 4.88, "r²SCAN-D4": 5.02, "B2GP-PLYP-D3(BJ)": 4.92, "CCSD(T)": 4.8}, {"member": "e⁻ + HfCl(OMe)3 → Hf(OMe)3⁻ + Cl (X = OMe, methoxo)", "ωB97M-V": 5.11, "PBE0-D3(BJ)": 5.05, "r²SCAN-D4": 5.16, "B2GP-PLYP-D3(BJ)": 5.07}], "agreement": {"margin": 0.05, "all methods": {"on_each_member's_sign": {"agree": 7, "disagree": 0}, "on_each_pair's_order": {"agree": 19, "disagree": 1, "too_close_to_tell": 1}}, "PBE0-D3(BJ) against ωB97M-V": {"on_each_member's_sign": {"agree": 7, "disagree": 0}, "on_each_pair's_order": {"agree": 20, "disagree": 0, "too_close_to_tell": 1}, "mean_difference": -0.0514, "mean_absolute_difference_as_percent_of_the_mean_size": 1.9, "mean_absolute_difference_in_changes_between_members_as_percent_of_their_mean_size": 13.8}, "r²SCAN-D4 against ωB97M-V": {"on_each_member's_sign": {"agree": 7, "disagree": 0}, "on_each_pair's_order": {"agree": 19, "disagree": 1, "too_close_to_tell": 1}, "mean_difference": 0.0443, "mean_absolute_difference_as_percent_of_the_mean_size": 2.3, "mean_absolute_difference_in_changes_between_members_as_percent_of_their_mean_size": 20.9}, "B2GP-PLYP-D3(BJ) against ωB97M-V": {"on_each_member's_sign": {"agree": 7, "disagree": 0}, "on_each_pair's_order": {"agree": 21, "disagree": 0}, "mean_difference": -0.0429, "mean_absolute_difference_as_percent_of_the_mean_size": 1.3, "mean_absolute_difference_in_changes_between_members_as_percent_of_their_mean_size": 9.7}, "CCSD(T) against ωB97M-V": {"on_each_member's_sign": {"agree": 5, "disagree": 0}, "on_each_pair's_order": {"agree": 10, "disagree": 0}, "mean_difference": -0.188, "mean_absolute_difference_as_percent_of_the_mean_size": 4.0, "mean_absolute_difference_in_changes_between_members_as_percent_of_their_mean_size": 10.1}}}]}